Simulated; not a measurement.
{"formula": "BaNpO2(PO4)·H2O", "space_group": "P2_1/c", "property": "orbital make-up of the electronic states", "method": {"name": "r²SCAN+U (U = 1 eV on Np), with Löwdin's projections of the states", "program": "dft", "known_error": "We haven't tested it with a U on an f shell, and without a U another choice of orbitals often changes a share by 10 to 60% of itself, and typically moves a centre by 0.1 eV, or by 0.3 for an early metal's d and 0.7 for a metal's p."}, "notes": ["The DFT code projects the states on free atoms' orbitals, made orthogonal by Löwdin's method, and our own script averages over energy, so counts and shares are approximate.", "A shell's centre is the mean energy of the middle 80% of its filled states, over all its element's atoms, and its marks are the means around their 10% and 90% points. Its count includes its share of the bonds, so a formally empty shell has one too.", "What a shell has below the lowest energy that is counted, as in the 2s bands of N, O and F, is left out, so its count can be short.", "Energies are from the valence-band top, and states are counted down to −12 eV, or −17 for Ba 5p. A shell may have gaps between its marks, so its centre is a mean and needn't be a level. Weight in a distant band can pull a mark far out, and the centre too.", "The U lowers the filled states of the shell that it acts on and raises the empty ones, so these figures depend on its size.", "In reality the 5f states of Np are much changed by spin–orbit coupling and by correlation, which are left out, so their figures are only a rough guide.", "The shares of the highest filled and the lowest empty state are means over any states that are degenerate with them. Those within 0.3 eV can differ, since a flatter band nearby can outweigh that state.", "The rest of the states lies in shells that aren't named, such as most elements' outer s, or in no orbital, as between the atoms. Most metals' empty p shells aren't projected on, so their neighbours' counts and shares take in part of that weight.", "The empty d shell of Ba is projected on for the shares, and not for the counts.", "The d shells of Ba and Np are wide enough to take in part of the neighbours' states, so their weight in the filled states can be too high.", "These states are calculated without spin–orbit coupling, which would split Ba 5p.", "The remaining notes are on the crystal's structure and ground state.", "The ground state's moments on neptunium are the spins alone, without the orbital moments that spin–orbit coupling brings. The real moments on neptunium, and their order, may be quite different, or they may vanish.", "With spin–orbit coupling a gap in r²SCAN+U is usually too narrow, so it needn't be nearer the real one than the gap without.", "r²SCAN+U can choose the wrong magnetic order, or give one to a crystal that really has none."], "caution": "The crystal's structure or ground state is in some doubt; see the notes after the results.", "values": {"filled_shells": {"Ba 5p": {"electrons_per_atom": 5.9, "centre_eV": -11.28, "lower_mark_eV": -11.5, "upper_mark_eV": -10.3}, "Np 6d": {"electrons_per_atom": 1.6, "centre_eV": -4.12, "lower_mark_eV": -6.8, "upper_mark_eV": -2.6}, "Np 5f": {"electrons_per_atom": 3.8, "centre_eV": -1.15, "lower_mark_eV": -3.2, "upper_mark_eV": -0.1}, "H 1s": {"electrons_per_atom": 0.3, "centre_eV": -7.75, "lower_mark_eV": -8.4, "upper_mark_eV": -4.8}, "P 3p": {"electrons_per_atom": 1.1, "centre_eV": -5.79, "lower_mark_eV": -6.4, "upper_mark_eV": -3.4}, "O 2p": {"electrons_per_atom": 4.9, "centre_eV": -3.45, "lower_mark_eV": -6.8, "upper_mark_eV": -1.6}}, "shares_within_0.3_eV_of_the_valence_band_top_percent": {"Np 5f": 91, "O 2p": 7, "the rest": 1}, "shares_within_0.3_eV_of_the_conduction_band_bottom_percent": {"Np 5f": 95, "O 2p": 3, "Np 6d": 1, "the rest": 1}, "shares_of_the_highest_filled_state_percent": {"Np 5f": 87, "O 2p": 11, "the rest": 1}, "shares_of_the_lowest_empty_state_percent": {"Np 5f": 97, "O 2p": 1, "Np 6d": 1, "the rest": 1}, "other_spins_edge_below_the_valence_band_top_eV": 0.07, "other_spins_edge_above_the_conduction_band_bottom_eV": 0.06, "top_and_bottom_have_opposite_spins": false}, "structure": {"cell": {"a": 6.845, "b": 7.091, "c": 13.231, "beta": 102.58}, "sites": [["Ba", "4e", 0.0716, 0.057, 0.3537], ["Np", "4e", 0.4725, 0.2299, 0.1786], ["H", "4e", 0.1079, 0.07, 0.9784], ["H", "4e", 0.1525, 0.5385, 0.3852], ["P", "4e", 0.4169, 0.7146, 0.0771], ["O", "4e", 0.0723, 0.0646, 0.9037], ["O", "4e", 0.2019, 0.2335, 0.6731], ["O", "4e", 0.2052, 0.6523, 0.0291], ["O", "4e", 0.2495, 0.7035, 0.305], ["O", "4e", 0.4265, 0.6066, 0.6455], ["O", "4e", 0.4486, 0.2372, 0.5005], ["O", "4e", 0.478, 0.0634, 0.3408]], "relaxed_in": "r²SCAN+U (U = 1 eV on Np)", "starting_structure": "a calculated one from the Materials Project"}, "ground_state": {"method": "r²SCAN+U", "program": "dft", "energy_above_hull_meV_per_atom": 0, "magnetic_order": "ferrimagnetic", "kind_of_order_is_decided_in_this_method": false}, "notes_on_the_results": {"notes": ["The highest energy at which Ba 5p holds most of the states is −10.99 eV, and the next band begins 2.15 eV above that.", "The remaining notes are on the crystal's structure and ground state.", "The magnetic order is undecided, since the lowest states are too close to rank with confidence.", "The gap depends on the order: in r²SCAN+U and on the same k-points, another state, with opposed spins and no net moment, has a gap that is 0.09 eV wider.", "The electrons with a U may settle in several states, and this is the lowest that a search found in this cell.", "The ground state's band edges weren't searched for again with spin–orbit coupling, so its gap with that may be too wide."]}, "run_times": {"this_property": ["r²SCAN+U single point with density of states, 2 runs (48 atoms, 48 k-points, 360-point k-mesh for the density of states, spin-polarised): 18 min each on 16 vCPUs (AMD EPYC).", "Of these, the runs added for the analysis of the shells (methods run: r²SCAN+U) used 4.9 vCPU-hours.", "Of these, the runs added for the analysis of the band edges (methods run: r²SCAN+U) used 4.7 vCPU-hours.", "A calculation may also rest on runs that weren't added for it."]}}